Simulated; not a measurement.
{"formula": "Ba2HfO4", "space_group": "Pbam", "property": "infrared spectrum", "method": {"name": "r²SCAN, from the harmonic vibrations at Γ and the Born charges", "program": "dft", "known_error": "In our tests of r²SCAN on 200 measured infrared and Raman lines of 41 crystals, half of the frequencies were within 1.6% and nine in ten within 7%, soft ones worst, but no intensity was compared with a measurement."}, "notes": ["By symmetry, the optical modes are 6Ag + 6B1g + 3B2g + 3B3g, seen in Raman spectra alone; 3B1u + 7B2u + 7B3u, seen in infrared spectra alone; and 4Au, seen in neither.", "Only a few kinds of bond are examined in naming a mode's motion, so it may also stretch others.", "The lines are at their harmonic, transverse frequencies, and a negative one is imaginary. Stability away from Γ wasn't calculated. Intensities are areas, averaged over directions and for a mole of the formula as it's written. A relative one has the largest as 100, and is null where symmetry forbids the line. Brackets give the direction of the field that is absorbed. Only the main shares of the kinetic energy are given.", "The values leave out spin–orbit coupling.", "The remaining notes are on the crystal's structure and ground state.", "The gap in r²SCAN is typically 20 to 30% too narrow, by our tests."], "caution": "The crystal's structure or ground state is in some doubt; see the notes after the results.", "structure": {"cell": {"a": 6.434, "b": 10.695, "c": 3.423}, "sites": [["Ba", "4g", 0.0623, 0.3229, 0], ["Hf", "2b", 0, 0, 0.5], ["O", "4g", 0.1966, 0.0477, 0], ["O", "4h", 0.1274, 0.8236, 0.5]], "relaxed_in": "r²SCAN", "starting_structure": "a guess, made by putting other elements into a known structure and scaling its cell"}, "values": {"infrared_active_lines": 17, "strongest_line_cm-1": null, "as_calculated_for_the_unstable_structure": {"strongest_line_cm-1": 159, "its_intensity_km_per_mol": 1322, "total_intensity_km_per_mol": 5859, "highest_polar_longitudinal_frequency_cm-1": 580, "lines": [{"frequency_cm-1": -32, "symmetry": "B1u (∥ c)", "relative_intensity": 49, "raman_active": false, "kinetic_energy": "Hf 62%, Ba 19%, O 18%", "motion": "stretches Hf–O"}, {"frequency_cm-1": -26, "symmetry": "Au", "relative_intensity": null, "raman_active": false, "kinetic_energy": "Hf 96%"}, {"frequency_cm-1": 72, "symmetry": "B2g", "relative_intensity": null, "raman_active": true, "kinetic_energy": "Ba 97%"}, {"frequency_cm-1": 73, "symmetry": "Ag", "relative_intensity": null, "raman_active": true, "kinetic_energy": "Ba 92%"}, {"frequency_cm-1": 79, "symmetry": "B2u (∥ b)", "relative_intensity": 1, "raman_active": false, "kinetic_energy": "Hf 62%, Ba 22%, O 15%"}, {"frequency_cm-1": 83, "symmetry": "B3g", "relative_intensity": null, "raman_active": true, "kinetic_energy": "Ba 100%"}, {"frequency_cm-1": 84, "symmetry": "B3u (∥ a)", "relative_intensity": 0, "raman_active": false, "kinetic_energy": "Ba 76%, Hf 22%"}, {"frequency_cm-1": 85, "symmetry": "Au", "relative_intensity": null, "raman_active": false, "kinetic_energy": "Ba 100%"}, {"frequency_cm-1": 116, "symmetry": "B1g", "relative_intensity": null, "raman_active": true, "kinetic_energy": "Ba 91%"}, {"frequency_cm-1": 119, "symmetry": "B3u (∥ a)", "relative_intensity": 2, "raman_active": false, "kinetic_energy": "Hf 64%, O 19%, Ba 17%"}, {"frequency_cm-1": 120, "symmetry": "Ag", "relative_intensity": null, "raman_active": true, "kinetic_energy": "Ba 97%"}, {"frequency_cm-1": 136, "symmetry": "B2u (∥ b)", "relative_intensity": 12, "raman_active": false, "kinetic_energy": "Hf 45%, Ba 41%"}, {"frequency_cm-1": 143, "symmetry": "B3u (∥ a)", "relative_intensity": 16, "raman_active": false, "kinetic_energy": "Ba 50%, Hf 39%"}, {"frequency_cm-1": 147, "symmetry": "Au", "relative_intensity": null, "raman_active": false, "kinetic_energy": "O 96%", "motion": "stretches Hf–O"}, {"frequency_cm-1": 159, "symmetry": "B1u (∥ c)", "relative_intensity": 100, "raman_active": false, "kinetic_energy": "O 72%, Ba 25%", "motion": "stretches Hf–O"}, {"frequency_cm-1": 165, "symmetry": "B1g", "relative_intensity": null, "raman_active": true, "kinetic_energy": "Ba 99%"}, {"frequency_cm-1": 174, "symmetry": "B2u (∥ b)", "relative_intensity": 8, "raman_active": false, "kinetic_energy": "Ba 77%, O 15%"}, {"frequency_cm-1": 213, "symmetry": "Ag", "relative_intensity": null, "raman_active": true, "kinetic_energy": "O 91%"}, {"frequency_cm-1": 242, "symmetry": "B1g", "relative_intensity": null, "raman_active": true, "kinetic_energy": "O 93%"}, {"frequency_cm-1": 287, "symmetry": "B3u (∥ a)", "relative_intensity": 30, "raman_active": false, "kinetic_energy": "O 96%"}, {"frequency_cm-1": 316, "symmetry": "B3u (∥ a)", "relative_intensity": 79, "raman_active": false, "kinetic_energy": "O 78%, Hf 22%", "motion": "stretches Hf–O"}, {"frequency_cm-1": 316, "symmetry": "B2u (∥ b)", "relative_intensity": 65, "raman_active": false, "kinetic_energy": "O 63%, Hf 32%"}, {"frequency_cm-1": 324, "symmetry": "B2u (∥ b)", "relative_intensity": 22, "raman_active": false, "kinetic_energy": "O 84%, Hf 15%", "motion": "stretches Hf–O"}, {"frequency_cm-1": 325, "symmetry": "B2g", "relative_intensity": null, "raman_active": true, "kinetic_energy": "O 97%"}, {"frequency_cm-1": 326, "symmetry": "B3g", "relative_intensity": null, "raman_active": true, "kinetic_energy": "O 100%", "motion": "stretches Hf–O"}, {"frequency_cm-1": 328, "symmetry": "B1u (∥ c)", "relative_intensity": 15, "raman_active": false, "kinetic_energy": "O 97%"}, {"frequency_cm-1": 334, "symmetry": "B2g", "relative_intensity": null, "raman_active": true, "kinetic_energy": "O 100%", "motion": "stretches Hf–O"}, {"frequency_cm-1": 337, "symmetry": "Au", "relative_intensity": null, "raman_active": false, "kinetic_energy": "O 100%"}, {"frequency_cm-1": 343, "symmetry": "B3g", "relative_intensity": null, "raman_active": true, "kinetic_energy": "O 100%"}, {"frequency_cm-1": 347, "symmetry": "Ag", "relative_intensity": null, "raman_active": true, "kinetic_energy": "O 99%"}, {"frequency_cm-1": 383, "symmetry": "B3u (∥ a)", "relative_intensity": 6, "raman_active": false, "kinetic_energy": "O 96%"}, {"frequency_cm-1": 405, "symmetry": "B2u (∥ b)", "relative_intensity": 1, "raman_active": false, "kinetic_energy": "O 97%"}, {"frequency_cm-1": 430, "symmetry": "B1g", "relative_intensity": null, "raman_active": true, "kinetic_energy": "O 99%"}, {"frequency_cm-1": 439, "symmetry": "B2u (∥ b)", "relative_intensity": 36, "raman_active": false, "kinetic_energy": "O 98%", "motion": "stretches Hf–O"}, {"frequency_cm-1": 463, "symmetry": "Ag", "relative_intensity": null, "raman_active": true, "kinetic_energy": "O 100%", "motion": "stretches Hf–O"}, {"frequency_cm-1": 504, "symmetry": "B1g", "relative_intensity": null, "raman_active": true, "kinetic_energy": "O 99%", "motion": "stretches Hf–O"}, {"frequency_cm-1": 539, "symmetry": "B3u (∥ a)", "relative_intensity": 1, "raman_active": false, "kinetic_energy": "O 88%", "motion": "stretches Hf–O"}, {"frequency_cm-1": 612, "symmetry": "Ag", "relative_intensity": null, "raman_active": true, "kinetic_energy": "O 100%", "motion": "stretches Hf–O"}, {"frequency_cm-1": 625, "symmetry": "B1g", "relative_intensity": null, "raman_active": true, "kinetic_energy": "O 99%", "motion": "stretches Hf–O"}]}}, "ground_state": {"method": "r²SCAN", "program": "dft", "energy_above_hull_meV_per_atom": 143, "magnetic_order": "none"}, "notes_on_the_results": {"notes": ["No line or strength counts as a value, since the structure is unstable.", "The Born charges, as means over directions and each element's atoms, are 2.74 for Ba, 4.92 for Hf and −2.60 for O. A line's dipole needn't follow from the mean Born charges, since their principal values run from 2.35 to 3.42 for Ba, from 3.42 to 6.09 for Hf and from −3.22 to −1.85 for O.", "An imaginary frequency means that in r²SCAN the crystal would distort along that vibration. Moving the atoms along the vibration at 32i cm⁻¹ would lower the space group to Pba2.", "The remaining notes are on the crystal's structure and ground state.", "The crystal lies 143 meV per atom above another structure of this formula, one from the Materials Project in space group I4/mmm."]}, "run_times": {"this_property": ["r²SCAN DFPT Γ-point phonons, permittivity and Born charges with their ground state (14 atoms, 48 k-points, further k-points of its own for the field's response): 68 s on 16 vCPUs (Intel Xeon)."]}}